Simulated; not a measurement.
{"formula": "CuCdPdO4", "space_group": "Imma", "property": "refractive index and optical absorption", "method": {"name": "r²SCAN by independent particles, moved to HSE06's gap, without excitons, local fields, phonons or spin–orbit coupling", "program": "dft", "known_error": "We have no test on magnets, and in our tests on 54 other crystals with direct gaps over 1.2 eV, it missed the refractive index measured below the gap by 3% on average."}, "notes": ["The onsets share the error of HSE06's gap. In our tests on nine magnetic oxides of copper, HSE06's gap was always wider than the measured one, by 1.4 eV on average.", "The remaining notes are on the crystal's structure and ground state.", "r²SCAN binds monovalent Cu in oxides too weakly against divalent Cu and the metal, by about 0.1 eV for each Cu atom in our test against measurement. So it makes Cu₂O unstable against CuO and Cu, though the real one is stable.", "r²SCAN can choose the wrong magnetic order, or give one to a crystal that really has none."], "caution": "Some of these results are doubtful; see the notes after them.", "structure": {"cell": {"a": 5.773, "b": 6.115, "c": 9.561}, "sites": [["Cu", "4c", 0.25, 0.25, 0.25], ["Cd", "4e", 0, 0.25, 0.6594], ["Pd", "4a", 0, 0, 0], ["O", "8h", 0, 0.0396, 0.2096], ["O", "8i", 0.225, 0.25, 0.9953]], "relaxed_in": "r²SCAN", "starting_structure": "a calculated one from the Alexandria database"}, "values": {"refractive_index_at_long_wavelengths": 2.51, "electronic_permittivity": 6.28, "refractive_index_at_589_nm": 2.73, "refractive_index_at_589_nm_by_polarisation": {"along a": 2.67, "along b": 2.79, "along c": 2.73}, "birefringence_at_long_wavelengths": 0.129, "birefringence_at_589_nm": 0.127, "abbe_number": null, "onset_of_direct_absorption_at_1_per_μm_eV": 2.61, "onset_above_band_gap_eV": 0.64, "onset_of_direct_absorption_at_10_per_μm_eV": 2.93, "direct_absorption_at_589_nm_per_μm": 0, "efficiency_of_an_ideal_solar_cell_0.5_μm_thick_by_direct_absorption_percent": 9.2}, "ground_state": {"method": "r²SCAN", "program": "dft", "energy_above_hull_meV_per_atom": 35, "magnetic_order": "antiferromagnetic"}, "notes_on_the_results": {"notes": ["Every transition is moved up by 1.53 eV, which makes the least direct gap 2.24 eV, as in HSE06. The band gap in HSE06 is 1.97 eV, and without phonons nothing is absorbed between the two.", "The transition across r²SCAN's least direct gap is weak: its Kane energy 2|p|²/m is 0.03 eV, as a mean over polarisations (0.00 along a, 0.04 along b and 0.04 along c). That is summed over the 2 transitions within about 0.03 eV of the lowest. The first transition at that point whose mean Kane energy is 1 eV or more lies 1.80 eV higher.", "Direct absorption that is under 1 per μm, but can still matter in a thick piece, begins at the least direct gap of 2.24 eV.", "The polarisations' onsets lie close together: their spread, from where one reaches 1 per μm to where all do, is 0.06 eV.", "Up to 9 eV, the mean ε₂, smoothed by 0.1 eV, has peaks of 3.9 at 3.2 eV and 8.6 at 5.6 eV.", "The mean index rises by 0.2774 from 656 to 486 nm, for an Abbe number of 6.2, which doesn't count, since the crystal absorbs at or near those wavelengths.", "Sunlight (AM1.5G) offers 15.3 mA/cm² above the band gap of 1.97 eV, of which a film 500 nm thick on a mirror, with no reflection at its front, absorbs 6.0 by direct transitions. With only the radiative loss of a perfect absorber with that gap, a film's efficiency would be 9.2%. That is as uncertain as the absorption near the edge.", "The shift exceeds the gap that it corrects, so the strength of the absorption near the edge is uncertain. Where that absorption is strong, the index is uncertain too, even at long wavelengths. In a magnet one shift for all transitions is crude, and those within an ion's own shell, which colour many such crystals, are missing. Its magnetic order, with its orbitals, has less symmetry than the given structure, and so adds to any difference between polarisations. Domains, or warmth, would average that part out.", "The order of its spins splits polarisations that the given structure makes alike, so the spread of the onsets is unsure, and the birefringence may owe something to that order.", "The remaining notes are on the crystal's structure and ground state.", "Without a U, the gap in r²SCAN of a compound with moments on an open d shell can be several times too narrow."]}, "run_times": {"this_property": ["HSE06 single point with band energies (28 atoms, 30 k-points, bands at 6 k-points, spin-polarised): 6.1 min on 16 vCPUs (Intel Xeon).", "r²SCAN single point with independent-particle optics (28 atoms, 128 k-points, 64-point k-mesh for the optics, 259 bands, k·p interpolation between the k-points, spin-polarised): 3.5 min on 16 vCPUs (Intel Xeon).", "r²SCAN single point with independent-particle optics (28 atoms, 128 k-points, 1 k-point for the optics, 55 empty bands, spin-polarised): 91 s on 16 vCPUs (Intel Xeon).", "Together these used 3.0 vCPU-hours."]}}